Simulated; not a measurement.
{"formula": "SnV3O9", "space_group": "Cc", "property": "refractive index and optical absorption", "method": {"name": "r²SCAN+U by independent particles, moved to HSE06's gap, without excitons, local fields, phonons or spin–orbit coupling", "program": "dft", "known_error": "We have no test on magnets, and in our tests on 54 other crystals with direct gaps over 1.2 eV, it missed the refractive index measured below the gap by 3% on average."}, "notes": ["HSE06 can hold up moments and open a false gap in a compound that is really a metal, as many with one d electron or a mixed valence are.", "The onsets share the error of HSE06's gap. In our tests on seven magnetic oxides of Ti or V, HSE06's gap was 0.9 to 2.2 eV wider than the measured one.", "Coordinates of k are in the reciprocal axes of the conventional cell.", "The remaining notes are on the crystal's structure and ground state.", "r²SCAN+U can choose the wrong magnetic order, or give one to a crystal that really has none.", "A U can give moments to a compound with one d electron that really has none, as it does the metal SrVO₃, and VO₂, whose ions really pair."], "caution": "Some of these results are doubtful; see the notes after them.", "structure": {"cell": {"a": 14.309, "b": 7.105, "c": 10.277, "beta": 126.4}, "sites": [["Sn", "4a", 0, 0.2454, 0], ["V", "4a", 0.127, 0.4051, 0.8166], ["V", "4a", 0.2528, 0.0352, 0.7539], ["V", "4a", 0.3676, 0.3997, 0.6778], ["O", "4a", 0.0189, 0.3616, 0.8359], ["O", "4a", 0.0951, 0.4582, 0.1597], ["O", "4a", 0.1479, 0.0941, 0.0941], ["O", "4a", 0.1921, 0.1821, 0.8156], ["O", "4a", 0.25, 0.4954, 0.504], ["O", "4a", 0.3235, 0.1726, 0.6962], ["O", "4a", 0.35, 0.1086, 0.4078], ["O", "4a", 0.4051, 0.4693, 0.3385], ["O", "4a", 0.4786, 0.3739, 0.6631]], "relaxed_in": "r²SCAN+U (U = 1 eV on V)", "starting_structure": "a calculated one from the Alexandria database"}, "values": {"refractive_index_at_long_wavelengths": 2.1, "electronic_permittivity": 4.43, "refractive_index_at_589_nm": 2.76, "refractive_index_at_589_nm_by_polarisation": {"at 9° from a": 2.37, "nearly perpendicular to the ab plane": 2.79, "along b": 3.1}, "birefringence_at_long_wavelengths": 0.125, "birefringence_at_589_nm": 0.726, "abbe_number": null, "onset_of_direct_absorption_at_1_per_μm_eV": 1.89, "onset_above_band_gap_eV": 0.1, "onset_of_direct_absorption_at_10_per_μm_eV": 2.09, "direct_absorption_at_589_nm_per_μm": 11, "efficiency_of_an_ideal_solar_cell_0.5_μm_thick_by_direct_absorption_percent": 23.4}, "ground_state": {"method": "r²SCAN+U", "program": "dft", "energy_above_hull_meV_per_atom": 38, "magnetic_order": "ferromagnetic", "kind_of_order_is_decided_in_this_method": false}, "notes_on_the_results": {"notes": ["Every transition is moved up by 1.06 eV, which makes the least direct gap 1.89 eV, as in HSE06. The band gap in HSE06 is 1.79 eV, and without phonons nothing is absorbed between the two.", "The transition across r²SCAN+U's least direct gap, at the zone-boundary point k = (1, 0, 0), is weak: its Kane energy 2|p|²/m is 0.19 eV, as a mean over polarisations. The first transition at that point whose mean Kane energy is 1 eV or more lies 2.98 eV higher.", "Some polarisation reaches 1 per μm at 1.89 eV, and at 1.98 eV all of them do, a spread of 0.09 eV. The first polarisation lies at 59° from c and the last at 18° from a, 85° apart.", "Up to 9 eV, the mean ε₂, smoothed, has peaks of 4.3 at 2.3 eV, 4.9 at 5.1 eV and 4.1 at 8.5 eV.", "Light of 589 nm lies above the direct gap, so the index there is the real part of a complex one, which we haven't tested and which can change fast with the wavelength. The mean index doesn't rise from 656 nm to 486, where it is 2.61 and 1.63, so it has no Abbe number.", "Sunlight (AM1.5G) offers 19.9 mA/cm² above the band gap of 1.79 eV, of which a film 500 nm thick on a mirror, with no reflection at its front, absorbs 17.1 by direct transitions. With only the radiative loss of a perfect absorber with that gap, a film's efficiency would be 23.4%. That is as uncertain as the absorption near the edge.", "The shift exceeds the gap that it corrects, so the strength of the absorption near the edge is uncertain. Where that absorption is strong, the index is uncertain too, even at long wavelengths. In a magnet one shift for all transitions is crude, and those within an ion's own shell, which colour many such crystals, are missing.", "The remaining notes are on the crystal's structure and ground state.", "The magnetic order is undecided, since the lowest states are too close to rank with confidence."]}, "run_times": {"this_property": ["HSE06 single point with band energies (26 atoms, 18 k-points, bands at 2 k-points, spin-polarised): 1.9 min on 16 vCPUs (AMD EPYC).", "r²SCAN+U single point with independent-particle optics, 2 runs (26 atoms, 108 k-points, spin-polarised): 1.9 min (1 k-point for the optics, 65 empty bands) and 26 min (116 empty bands) on 16 vCPUs (AMD EPYC).", "Together these used 7.9 vCPU-hours."]}}